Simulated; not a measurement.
{"formula": "NiZr2Se6", "space_group": "C2/m", "property": "electric field gradients and quadrupole couplings", "method": {"name": "r²SCAN+rVV10", "program": "our DFT code", "known_error": "In our tests on 74 crystals, 83 quadrupole couplings of various elements lay typically 10% from the measured ones, and within 25% four times in five, though small ones can be far off."}, "notes": ["The gradients are for atoms at rest. Vzz is the tensor's principal value of largest size. A coupling is the size of eQVzz/h, for the isotope's tabulated quadrupole moment Q (Stone, IAEA, INDC(NDS)-0833, 2021). A site's number counts its element's sites in the structure's order.", "The gradient at Ni is less sure than the known error says. In our repeats of gradients over 0.3 × 10²¹ V/m² that passed our other checks, our DFT code's and VASP's sizes differed by over a quarter at 17 of 48 sites of Ni and 12 of 44 of Ir, against 4% of all others."], "caution": "Some of these results are doubtful; see the notes after them.", "structure": {"cell": {"a": 13.263, "b": 3.625, "c": 10.289, "beta": 122.1}, "sites": [["Ni", "2a", 0, 0, 0], ["Zr", "4i", 0.3224, 0, 0.7071], ["Se", "4i", -0.0007, 0, 0.2245], ["Se", "4i", 0.2021, 0, 0.1119], ["Se", "4i", 0.3503, 0, 0.457]], "relaxed_in": "r²SCAN+rVV10", "starting_structure": "a calculated one from the Alexandria database"}, "values": {"sites": {"Ni": {"Vzz_1e21_V_per_m2": -6.59, "asymmetry": 0.52, "Vzz_axis": "along b", "isotope": "61Ni", "quadrupole_coupling_size_MHz": 25.8, "highest_NQR_line_MHz": 13.5}, "Zr": {"Vzz_1e21_V_per_m2": 3.74, "asymmetry": 0.41, "isotope": "91Zr", "quadrupole_coupling_size_MHz": 15.9, "highest_NQR_line_MHz": 4.63}, "Se1": {"Vzz_1e21_V_per_m2": 23.3, "asymmetry": 0.75}, "Se2": {"Vzz_1e21_V_per_m2": 27.2, "asymmetry": 0.16}, "Se3": {"Vzz_1e21_V_per_m2": 19.6, "asymmetry": 0.04}}}, "ground_state": {"method": "r²SCAN+rVV10", "program": "our DFT code", "energy_above_hull_meV_per_atom": 144, "magnetic_order": "none"}, "notes_on_the_results": {"notes": ["By Löwdin's projections, Ni's d orbitals hold 8.83 electrons, and dxy + dx²−y² − (dxz + dyz)/2 − dz² is −0.51, with z along the axis of Vzz. These counts move charge from anions to cations, so they compare only between sites with like neighbours, and to about 0.03 electron. A positive imbalance makes Vzz more positive, but uneven p orbitals, which aren't counted, often outweigh it.", "At Zr, Se1, Se2 and Se3, a coarser mesh of k-points may change the gradient by up to a quarter, or by 0.04 × 10²¹ V/m² where it is small."]}, "run_times": {"this_property": ["Our DFT code, r²SCAN+rVV10 single point with electric field gradients, 2 runs (9 atoms): 40 s (864 k-points) and 56 s (2,100 k-points) on 16 vCPUs (Intel Xeon).", "Our DFT code, r²SCAN+rVV10 single point (9 atoms, 450 k-points): 27 s on 16 vCPUs (Intel Xeon).", "Together these used 33 vCPU-minutes."]}}